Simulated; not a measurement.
{"formula": "CaP2O6", "space_group": "Cc", "property": "point defect", "of": {"defect": "interstitial H"}, "method": {"name": "HSE06 supercell at one k-point, with the atoms held where r²SCAN left them after a search in PBEsol, and corrected for its size", "program": "VASP 6.6.1, with our DFT code for the band gap and the permittivities, and pydefect 0.10.1 for the correction", "known_error": "Hydrogen's levels were 0.09 eV from measured ones on average in eight semiconductors, though in wide gaps it came out deep where a shallow state is also seen."}, "notes": ["Charges from +1 to −1 were calculated, in a supercell of 144 atoms whose images lie 13.5 Å apart. There, at one mean-value k-point, away from Γ, VASP relaxed eleven defect structures with PBEsol, and then, with r²SCAN, the best at each charge that the defect held. A relaxation stops, often at its first step in the second functional, once it is predicted to gain under 4 meV more in the first or 8 meV in the second, and that gain is counted. One that runs out of steps may have up to 50 meV left. The size correction (after Kumagai and Oba) uses a static permittivity of 5.8 to 13.6 by axis.", "Only its likeliest places were calculated, so a lower one may have been missed. Only the nearest neighbours are listed, so longer bonds may be left out.", "The remaining notes are on the crystal's structure and ground state.", "A real form can lie above another if it is made at high pressure or temperature. DFT can also misrank two forms, as r²SCAN puts rutile above anatase, and hcp Co above bcc.", "The gap in r²SCAN is typically 20 to 30% too narrow, by our tests."], "caution": "Some of these results are doubtful; see the notes after them.", "values": {"host_band_gap_eV": 7.69, "stable_charges": [1, -1], "transition_levels": [{"charges": "+1/-1", "above_valence_band_eV": 4.58, "below_conduction_band_eV": 3.12}]}, "structure": {"cell": {"a": 13.694, "b": 20.015, "c": 6.757, "beta": 94.62}, "sites": [["Ca", "4a", 0, 0.0526, 0], ["Ca", "4a", -0.0005, 0.432, 0.508], ["Ca", "4a", 0.2429, 0.3096, 0.5157], ["Ca", "4a", 0.2569, 0.1919, 0.9923], ["P", "4a", 0.0733, 0.2939, 0.1738], ["P", "4a", 0.0854, 0.1681, 0.6642], ["P", "4a", 0.1696, 0.0703, 0.3736], ["P", "4a", 0.1854, 0.4452, 0.8353], ["P", "4a", 0.3173, 0.445, 0.1964], ["P", "4a", 0.3497, 0.0674, 0.6288], ["P", "4a", 0.4196, 0.1774, 0.3646], ["P", "4a", 0.4368, 0.3131, 0.8367], ["O", "4a", 0.0163, 0.2299, 0.2362], ["O", "4a", 0.0295, 0.3059, 0.951], ["O", "4a", 0.0558, 0.3516, 0.3047], ["O", "4a", 0.0768, 0.146, 0.873], ["O", "4a", 0.1029, 0.0159, 0.2922], ["O", "4a", 0.109, 0.4895, 0.9065], ["O", "4a", 0.1126, 0.1048, 0.5414], ["O", "4a", 0.1565, 0.2236, 0.6451], ["O", "4a", 0.1522, 0.3902, 0.6963], ["O", "4a", 0.1785, 0.2745, 0.1696], ["O", "4a", 0.2069, 0.1196, 0.2351], ["O", "4a", 0.2505, 0.4124, 0.0183], ["O", "4a", 0.2586, 0.0347, 0.502], ["O", "4a", 0.2658, 0.4856, 0.7288], ["O", "4a", 0.3183, 0.1124, 0.7867], ["O", "4a", 0.3172, 0.4007, 0.3732], ["O", "4a", 0.3396, 0.2787, 0.8297], ["O", "4a", 0.3515, 0.2301, 0.4209], ["O", "4a", 0.4037, 0.1073, 0.4674], ["O", "4a", 0.4174, 0.0121, 0.6981], ["O", "4a", 0.4175, 0.4629, 0.1406], ["O", "4a", 0.4217, 0.1623, 0.1483], ["O", "4a", 0.4393, 0.3802, 0.745], ["O", "4a", 0.4789, 0.3134, 0.0656]], "relaxed_in": "r²SCAN", "starting_structure": "a measured one from the Crystallography Open Database"}, "ground_state": {"method": "r²SCAN", "program": "our DFT code", "energy_above_hull_meV_per_atom": 18, "magnetic_order": "none"}, "notes_on_the_results": {"notes": ["VASP then ran HSE06 on three of the defect's structures and on the perfect cell, with the atoms held. Those are the states that were stable in r²SCAN or might become so, and the hybrid hasn't tested any other charge. The valence-band top is the perfect cell's highest level, moved by r²SCAN's step from its k-point to the true top, and the gap of 7.7 eV is HSE06's by our DFT code.", "As the Fermi level rises through the gap, the defect's charge goes from +1 to −1. (+1/−1) lies 4.58 eV above the valence-band top and 3.12 eV below the conduction-band bottom. It takes more than one electron at once (negative U), and there the charge 0 lies 1.57 eV higher.", "Counting from the valence-band top, the study from r²SCAN's energies, in the same gap, has (+1/−1) at 4.47 eV.", "At a charge of +1, it has 1 O at 1.01 Å, and 2 O atoms have moved 0.6 to 0.8 Å off their sites. At a charge of −1, it has 1 P at 1.40 Å.", "HSE06 often makes so wide a gap too narrow, by a few tenths of an eV or, in the widest, by over 2 eV, so levels may lie further from one edge or both than is given, and one just inside the true gap may be missed.", "The remaining notes are on the crystal's structure and ground state.", "The crystal lies 18 meV per atom above another structure of this formula, a measured one (COD 4000621) in space group Cc too but with its atoms arranged differently."]}, "run_times": {"this_property": ["Our DFT code, r²SCAN single point (72 atoms, 12 k-points): 14 s on 16 vCPUs (AMD EPYC).", "Our DFT code, HSE06 single point with band energies (72 atoms, 6 k-points, bands at 1 k-point): 6.5 min on 32 vCPUs (AMD EPYC).", "Our DFT code, r²SCAN single point with band energies (72 atoms, 24 k-points, bands at 4 k-points): 42 s on 16 vCPUs (AMD EPYC).", "Our DFT code, r²SCAN DFPT Γ-point phonons, permittivity and Born charges with their ground state (72 atoms, 12 k-points, further k-points of its own for the field's response): 9.6 min on 16 vCPUs (AMD EPYC).", "pydefect, finite-size charge corrections, 13 runs: 2 to 3 s each on 4 vCPUs, summing to 28 s.", "Its runs, timed or not, include those on the perfect crystal, and the semilocal search for the defect's structures."]}}